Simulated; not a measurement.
{"formula": "Mg3Pd2In4", "space_group": "C2/m", "property": "plasma frequency and Fermi velocity", "method": {"name": "r²SCAN", "program": "The DFT code and BoltzTraP2 26.3.1", "known_error": "In our tests on 28 metals, its plasma frequencies missed the measured ones by 13% in the median and were mostly too high, most of all in the magnets Fe and FeSn, at 1.7 and 2.6 times the measured."}, "notes": ["BoltzTraP2 interpolated the bands from 2248 irreducible k-points. The sums over the Fermi surface are at 300 K, without spin–orbit coupling. The plasma frequency is Drude's, unscreened. All electrons are taken to have one mean free path λ, which isn't calculated. Correlations that make electrons heavier are left out."], "values": {"plasma_frequency_eV": 5.79, "rms_fermi_velocity_1e5_m_per_s": 8.93, "resistivity_times_mean_free_path_1e-16_ohm_m2": 14.1, "lowest_plasma_frequency_eV": 4.67, "highest_plasma_frequency_eV": 6.63, "resistivity_times_mean_free_path_along_best_axis_1e-16_ohm_m2": 11.6, "resistivity_times_mean_free_path_along_worst_axis_1e-16_ohm_m2": 20.1}, "structure": {"cell": {"a": 13.83, "b": 4.421, "c": 7.094, "beta": 118.46}, "sites": [["Mg", "2a", 0, 0, 0], ["Mg", "4i", 0.1102, 0, 0.7209], ["Pd", "4i", 0.3691, 0, 0.0022], ["In", "4i", 0.2397, 0, 0.2266], ["In", "4i", 0.42, 0, 0.6594]], "relaxed_in": "r²SCAN", "starting_structure": "a calculated one from the Alexandria database"}, "ground_state": {"method": "r²SCAN", "program": "dft", "energy_above_hull_meV_per_atom": 61, "magnetic_order": "none"}, "notes_on_the_results": {"notes": ["The plasma frequency is 6.63 eV along b, 5.90 at 6° from the normal to the ab plane and 4.67 at 6° from a, with a root mean square of 5.79. On their own k-mesh, these sums have 0.34 states per eV and atom at the Fermi level.", "The resistivity times λ is 11.6 × 10⁻¹⁶ Ω m² along b, 13.1 at 5° from the normal to the ab plane and 20.1 at 5° from a, with a harmonic mean of 14.1."]}, "run_times": {"this_property": ["r²SCAN single point with band energies, 8 runs (9 atoms, 240 k-points): from 11 s (bands at 112 k-points) to 50 s (bands at 814 k-points) on 16 vCPUs (Intel Xeon), summing to 4.0 min.", "BoltzTraP2, band interpolation and Boltzmann transport, 4 runs (9 atoms, 5 bands): from 7 s (112 irreducible k-points) to 24 s (2,248 irreducible k-points) on 4 vCPUs (AMD EPYC), summing to 49 s.", "Together these used 67 vCPU-minutes."]}}